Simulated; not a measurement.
{"formula": "NbS", "space_group": "I4_1md", "property": "optical response and colour of a metal", "method": {"name": "r²SCAN", "program": "dft", "known_error": "In our tests on 21 metals, its reflectance near 633 nm missed the measured one by 4 percentage points in the median, but by 19 to 28 in copper, TiN and AuAl₂, and in an earlier test by 38 in VN."}, "notes": ["The spectrum is that of independent particles, without local fields or spin–orbit coupling. The free electrons' damping isn't calculated, but taken as 0.1 eV. The transitions between bands are smeared by 0.1 eV, and their lifetimes, which would smooth peaks and dips, are left out.", "A reflectance is a flat surface's at normal incidence, and the colour is that of its mirror reflection in daylight. They and ε are means over polarisations. The film is free-standing and has that mean ε, and the sunlight is AM1.5G. The sphere is far smaller than the wavelength, and a value for a range is a mean over photon energy. The dip is the lowest clear local minimum from 390 to 750 nm, and its place is only rough.", "The lowest plasmon is taken as the first energy at which ε₁ rises through zero with an ε₂ under 2, or under 5 if that zero is sharp. The strongest peak of energy loss can lie far higher. Over 8 eV ε₁ often grazes zero, so the plasmon can be many eV wide, and another zero could have counted. Its energy hasn't been tested against measurement."], "values": {"unscreened_plasma_energy_of_free_electrons_eV": 4.9, "least_unscreened_plasma_energy_over_polarisations_eV": 3.86, "polarisation_of_plasmon_and_onset": "across c", "lowest_plasmon_eV": 22.01, "interband_onset_eV": null, "reflectance_percent": {"450 nm": 50, "550 nm": 52, "633 nm": 45, "650 nm": 44}, "permittivity_at_633_nm": {"ε1": 6.7, "ε2": 15}, "dip_in_reflectance": {"wavelength_nm": 670, "reflectance_percent": 43}, "interband_ε2": {"0.5 eV": 44, "0.75 eV": 36, "1 eV": 45, "1.25 eV": 28, "1.5 eV": 16, "2 eV": 16, "3 eV": 14, "5 eV": 8.7}, "colour_CIELAB": {"L*": 76, "a*": -7, "b*": 0, "C*": 7}, "sunlight_absorbed_by_an_opaque_piece_percent": 42, "daylight_through_a_10_nm_film_percent": 22, "width_of_hyperbolic_range_eV": 0.0, "absorption_of_a_small_sphere_in_water_um2_per_um3": {"400 to 700 nm": 14, "700 to 1350 nm": 6.5}, "mean_interband_ε2_from_800_to_2500_nm": 33}, "structure": {"cell": {"a": 3.323, "c": 11.313}, "sites": [["Nb", "4a", 0, 0, 0], ["S", "4a", 0, 0, 0.4209]], "relaxed_in": "r²SCAN", "starting_structure": "a calculated one from the Alexandria database"}, "ground_state": {"method": "r²SCAN", "program": "dft", "energy_above_hull_meV_per_atom": 71, "magnetic_order": "none"}, "notes_on_the_results": {"notes": ["The free electrons' plasma energy is 4.90 eV (5.3 across c and 3.9 along c). The plasmon is given for light polarised across c, where the crystal conducts best. That polarisation's ε₁ first rises through zero at 1.78 eV, but with an ε₂ of 11 that is too damped to count as a plasmon. The lowest zero that is sharp, or has little loss, is the plasmon at 22.01 eV.", "Up to 8 eV, the mean ε₂ of the transitions between bands has a local peak of 23 at 2.3 eV. For light polarised across c, the ε₂ of the transitions between bands is already over 1 at 0.3 eV, the lowest energy that is looked at, so no onset is given. A clear window, in which it stays under 1 just above the plasmon, is looked for only where the plasmon lies under 5 eV.", "Between 0.5 and 5 eV, a small sphere of it in water absorbs with its most prominent peak at 4.04 eV, where its cross-section for each volume is 54 μm² per μm³ and ε is −2.0 + 6.6i for the polarisation that absorbs most. The sphere's plasmon needs ε₁ near −3.5 and a small ε₂.", "From 2.40 eV to 3.18 eV, ε₁ is negative for one polarisation and positive for another, and that is the widest of several such stretches. But to count as hyperbolic it has to be larger in size than ε₂ in both, and no such range is 0.05 eV wide. Within that stretch it comes nearest at 2.64 eV, where ε is −1.5 + 17i across c and 2.7 + 17i along c."]}, "run_times": {"this_property": ["r²SCAN single point with independent-particle optics (4 atoms, 972 k-points, 486-point k-mesh for the optics, 51 bands, k·p interpolation between the k-points): 26 s on 4 vCPUs (AMD EPYC)."]}}